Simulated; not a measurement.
{"formula": "CaMnZnP", "space_group": "P4/nmm", "property": "magnetocrystalline anisotropy and orbital moments", "method": {"name": "r²SCAN with spin–orbit coupling, in the projected form, by second variation, summed by tetrahedra", "program": "dft", "known_error": "On 20 ferromagnetic metals in our tests, given their measured structures and orders, it had the measured easy direction for 16 and the anisotropy constant within a factor of two for 10, but another order can reverse its sign. r²SCAN has no unique form for spins that can tilt. On 60 random magnets with small cells, in the DFT code but with smearing, older PAW data and coarser k-meshes, the spin–orbit part in its multicollinear form, which we trust less, differed from the projected form's by a median of 21%, and had the other sign for 6. In the projected form, second variation came within 10% of self-consistent runs for 56 of the 58 of those that had both."}, "notes": ["In the calculated order, spins are opposed in all of the Mn–Mn pairs at 2.69 Å and in none at 3.81 Å. The real crystal's pattern can be another.", "The anisotropy is for 0 K, and includes the dipolar energy. We haven't tested the orbital moments against measurements.", "The remaining notes are on the crystal's structure and ground state.", "r²SCAN can give a metal moments that are too large, or that the real one lacks, and can choose the wrong order."], "values": {"anisotropy_constant_MJ_per_m3": 0.18, "anisotropy_energy_meV_per_magnetic_atom": 0.091, "easy_axis": "c", "direction_is_clear_of_the_k_point_error": true, "orbital_moments_μB": {"spins along c": {"Mn": 0.012}, "spins along a": {"Mn": 0.015}}}, "structure": {"origin_choice": 2, "cell": {"a": 3.806, "c": 11.073}, "sites": [["Ca", "2c", 0.25, 0.25, 0.255], ["Mn", "2a", 0.75, 0.25, 0], ["Zn", "2b", 0.75, 0.25, 0.5], ["P", "2c", 0.25, 0.25, 0.8666]], "relaxed_in": "r²SCAN", "starting_structure": "a calculated one from the Alexandria database"}, "ground_state": {"method": "r²SCAN", "program": "dft", "energy_above_hull_meV_per_atom": 138, "magnetic_order": "antiferromagnetic"}, "notes_on_the_results": {"notes": ["Spin–orbit coupling is added to the collinear state by second variation. In r²SCAN the spin moments within atomic spheres are Mn ±3.42 μB.", "The easy axis is c. Spins at right angles to it, along a, cost 0.091 meV per magnetic atom more, so K = 0.181 MJ/m³, to within about 0.046 from the k-points and how they are summed.", "In meV per magnetic atom, the energy along a less that along c is made of +0.021 from spin–orbit coupling in second variation with smearing, +0.001 from removing the smearing and +0.069 from the dipolar fields between the atoms (without a sample's shape). Half the change in each element's spin–orbit energy is Ca +0.002, Mn +0.022, Zn −0.001, P +0.000. That splits what two elements cause together equally between them, and would add up to the first part if second order were exact.", "Orbital moments are means over a site's atoms, projected on orthogonalised (Löwdin) atomic orbitals, in second variation, and positive where parallel to the atom's spin.", "The dipolar part is summed over the spin density of the run without spin–orbit coupling. It leaves out each atom's field on itself, taking an atom to be all the points that lie nearest to it. With touching spheres as the atoms, it would be +0.070 meV per magnetic atom, in place of +0.069.", "In its projected form, r²SCAN sees the spin density only along the direction that is being tested, so a tilt of the spins away from that direction has no exchange field.", "The finest k-mesh has 2,304 points. The directions' energies are summed on it by tetrahedra, which have no smearing but converge more slowly with the k-mesh. The density, the spin and orbital moments and the elements' shares have a Gaussian smearing of 0.1 eV. The PAW data and the cutoff, of 528 eV, are the defaults of the DFT code."]}, "run_times": {"this_property": ["r²SCAN single point (8 atoms, 288 k-points, spin-polarised): 33 s on 4 vCPUs (Intel Xeon).", "NumPy and SciPy, dipolar sum over the spin density: 4 s on 4 vCPUs (Intel Xeon).", "r²SCAN single point with force-theorem magnetic anisotropy, continued from the converged state (8 atoms, 288 k-points, 2,304-point k-mesh for the non-self-consistent bands, spin-polarised): 3.1 min on 4 vCPUs (Intel Xeon).", "Together these used 15 vCPU-minutes."]}}